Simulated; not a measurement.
{"formula": "Cu6TaNbSe8", "space_group": "F-43m", "property": "point defect", "of": {"defect": "Ta vacancy"}, "method": {"name": "HSE06 supercell at one k-point, with the atoms held where r²SCAN left them after a search in PBEsol, and corrected for its size", "program": "VASP 6.6.1, with our DFT code for the band gap and the permittivities, and pydefect 0.10.1 for the correction"}, "notes": ["At a charge of −3 or above, the vacancy's holes can bond the anions around it in many ways. So further starting structures brought those anions together, or moved one towards the empty site. The most promising new structures, if any, were also relaxed in r²SCAN, and count where it finds them clearly lower. A still lower one isn't ruled out.", "Each charge's spin was chosen at a k-point that splits degenerate levels, and in PBEsol unless another came close there, so a higher one may be the true one.", "The remaining notes are on the crystal's structure and ground state.", "r²SCAN puts Cu's and Ag's filled d levels too high, so such a compound's gap is typically 0.6 to 1.1 eV too narrow, and can close."], "caution": "Some of these results are doubtful; see the notes after them.", "structure": {"cell": {"a": 11.33}, "sites": [["Cu", "24f", 0.2503, 0, 0], ["Ta", "4a", 0, 0, 0], ["Nb", "4b", 0.5, 0.5, 0.5], ["Se", "16e", 0.1245, 0.1245, 0.1245], ["Se", "16e", 0.6247, 0.6247, 0.6247]], "relaxed_in": "r²SCAN", "starting_structure": "a calculated one from the Materials Project"}, "values": {"host_band_gap_eV": 2.3, "stable_charges": [0, -1, -2], "further_charges_may_be_stable": true, "transition_levels": [{"charges": "0/-1", "above_valence_band_eV": 0.85, "below_conduction_band_eV": 1.45}, {"charges": "-1/-2", "above_valence_band_eV": 1.61, "below_conduction_band_eV": 0.68}]}, "ground_state": {"method": "r²SCAN", "program": "our DFT code", "energy_above_hull_meV_per_atom": 0, "magnetic_order": "none"}, "notes_on_the_results": {"notes": ["Charges from +1 to −5 were calculated, in a supercell of 64 atoms whose images lie 11.3 Å apart. There, at one mean-value k-point, away from Γ, VASP relaxed 38 defect structures with PBEsol, and then, with r²SCAN, the best at each charge that the defect held. A relaxation stops, often at its first step in the second functional, once it is predicted to gain under 4 meV more in the first or 8 meV in the second, and that gain is counted. One that runs out of steps may have up to 50 meV left. The size correction (after Kumagai and Oba) uses a static permittivity of 7.0.", "VASP then ran HSE06 on five of the defect's structures and on the perfect cell, with the atoms held. Those are the states that were stable in r²SCAN or might become so, and the hybrid hasn't tested any other charge. The valence-band top is the perfect cell's highest level, moved by r²SCAN's step from its k-point to the true top, and the gap of 2.3 eV is HSE06's by our DFT code. These values leave out spin–orbit coupling, which narrows the ground state's gap by 0.02 eV.", "As the Fermi level rises through the gap, the defect's charge goes from 0 to −1, then −2. (0/−1) lies 0.85 eV above the valence-band top and 1.45 eV below the conduction-band bottom. (−1/−2) lies 1.61 eV above the valence-band top and 0.68 eV below the conduction-band bottom. No positive state was found to be stable in the gap (though the crossing (+1/0) lies only 0.10 eV inside the valence band).", "Counting from the valence-band top, the study from r²SCAN's energies, in the same gap, has (+1/0) at 0.42 eV; (0/−1) at 1.16 eV; (−1/−2) at 1.84 eV.", "At a charge of −2, with three unpaired electrons and 63% of the atoms' spin on four Se, its 4 nearest Se (at first 2.44 Å away) move about 0.05 Å inwards, and its 6 nearest Cu (at first 2.84 Å away) move about 0.15 Å inwards. At a charge of −1, with two unpaired electrons and 46% of the atoms' spin on two Se, its 4 nearest Se (at first 2.44 Å away) move about 0.1 Å inwards, and its 6 nearest Cu (at first 2.84 Å away) move about 0.1 Å inwards. At a charge of 0, with one unpaired electron and 36% of the atoms' spin on one Se, its 4 nearest Se (at first 2.44 Å away) move about 0.1 Å inwards, and its 6 nearest Cu (at first 2.84 Å away) move about 0.15 Å inwards.", "The study in r²SCAN has these doubts, which the hybrid hasn't tested. With the Fermi level at the conduction-band bottom, Cu on Ta's site and a distant vacancy of Cu together cost 1.5 eV less, so there this vacancy may turn into such a pair."], "on_the_method": {"known_error": "This sort of defect wasn't checked systematically, but donors' levels deeper than 0.1 eV were 0.3 eV from measured ones on average, and anion vacancies' 0.5 eV."}}, "run_times": {"this_property": ["Our DFT code, r²SCAN single point (16 atoms, 3×3×3 k-mesh): 14 s on 4 vCPUs (AMD EPYC).", "Our DFT code, HSE06 single point with band energies (16 atoms, 3×3×3 k-mesh, bands at 1 k-point): 56 s on 16 vCPUs (AMD EPYC).", "Our DFT code, r²SCAN single point with band energies (16 atoms, 4×4×4 k-mesh, bands at 4 k-points): 25 s on 4 vCPUs (AMD EPYC).", "Our DFT code, r²SCAN DFPT Γ-point phonons, permittivity and Born charges with their ground state (16 atoms, 4×4×4 k-mesh, further k-points of its own for the field's response): 63 s on 16 vCPUs (AMD EPYC).", "pydefect, finite-size charge corrections, 50 runs: 2 to 4 s each on 4 vCPUs, summing to 2.0 min.", "Its runs, timed or not, include those on the perfect crystal, and the semilocal search for the defect's structures."]}}